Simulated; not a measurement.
{"formula": "TaOI2", "space_group": "C2/m", "property": "large polarons", "method": {"name": "r²SCAN+rVV10, by Fröhlich's model and Feynman's solution of it, from the band masses, the Born charges and the vibrations at Γ, with the response to a field in r²SCAN", "program": "dft", "known_error": "In our tests on six simple semiconductors and halides, the electrons' coupling lay within 20% of the value that follows from measurements in five (listed by Devreese, arXiv:cond-mat/0004497) and was half of it in CuCl (whose measured phonon we took from memory), and holes, edges of d or f bands and compounds of Pb, Bi or Po weren't tested."}, "notes": ["Spin–orbit coupling is left out. Where an edge is made of the levels of Ta or I, other than s levels, it can change that carrier's mass severalfold, and the other values change with the mass.", "Masses are in electron masses, at the polar phonons' energy from each band edge, and α is the Fröhlich coupling. The model leaves out short-range forces, which can trap a carrier whatever its α.", "Here k is in the reciprocal vectors of the cell that is given.", "The remaining notes are on the crystal's structure and ground state.", "The gap of a halide in r²SCAN+rVV10 is typically 25 to 35% too narrow, by our tests."], "caution": "Some of these results are doubtful; see the notes after them.", "structure": {"cell": {"a": 15.443, "b": 3.864, "c": 7.461, "beta": 105.29}, "sites": [["Ta", "4i", 0.0004, 0, 0.2945], ["O", "4i", 0.5007, 0, 0.2874], ["I", "4i", 0.1263, 0, 0.0679], ["I", "4i", 0.1547, 0, 0.5863]], "relaxed_in": "r²SCAN+rVV10", "starting_structure": "a measured one from the Crystallography Open Database"}, "values": {"electron_frohlich_coupling": 1.79, "electron_polaron_binding_meV": 68, "electron_polaron_mass_m_e": 1.3, "hole_frohlich_coupling": 2.9, "hole_polaron_binding_meV": 130, "hole_polaron_mass_m_e": null, "mean_longitudinal_polar_phonon_meV": 39}, "ground_state": {"method": "r²SCAN+rVV10", "program": "dft", "energy_above_hull_meV_per_atom": 0, "magnetic_order": "none"}, "notes_on_the_results": {"notes": ["ε∞ is 6.47 and ε₀ is 20.2, and 1/ε∞ − 1/ε₀, as a mean over directions, is 0.0931. The longitudinal polar modes that screen most lie between 10 and 85 meV. One mean stands for them only roughly.", "Electrons, at the zone-boundary point k = (1, 0, −0.5): the conductivity mass is 0.85, and α uses ⟨√m⟩² = 0.95. Summed over the polar modes, α is 1.79, and with a mean phonon of 37 meV the length √(ħ/2mω) is 10.4 Å. The polaron is bound by 68.5 meV, and its mass is 1.3. With the band's anisotropy, the coupling adds to the polaron's mass, to first order, as α = 2.19 would in a round band. By direction and band, the masses run from about 0.51 to 3.3 or more, so one mass stands for them only roughly. Another valley at the zone-boundary point k = (1, 0, 0), 0.13 eV further from the gap, is left out.", "Holes, at a point near k = (1, 0.11, 0): the conductivity mass is 1.6, and α uses ⟨√m⟩² = 2.1. Summed over the polar modes, α is 2.90, and with a mean phonon of 43 meV the length √(ħ/2mω) is 6.4 Å. The polaron is bound by 130 meV, and its mass is 3.8. With the band's anisotropy, the coupling adds to the polaron's mass, to first order, as α = 3.96 would in a round band. By direction and band, the masses run from about 0.73 to 29 or more, so one mass stands for them only roughly. The band is no ellipsoid, and by a rough estimate its warping could change the polaron's mass by over a fifth. So the polaron's mass counts as no value.", "Each band within 0.12 eV of an edge is calculated out to 0.4 Å⁻¹ from it, and interpolated smoothly between the calculated directions. The conductivity mass is from the carriers' mean squared speed in those bands, by Boltzmann's weights. Their kT is set to two fifths of the phonons' energy, so that a parabolic band's current would be carried at that energy.", "For the coupling and the range of masses, a band is taken as a parabola in each direction, which understates α and the polaron's mass where it flattens further out. Where it doesn't reach the phonons' energy, the parabola is fitted where it comes nearest to that, and is rough. In the coupling, a split-off band counts by its Boltzmann factor at 300 K, or is left out if it's over 0.04 eV away and flat in some direction. A polaron's mass is the conductivity mass times the factor that Feynman's whole solution gives for the ellipsoid that best fits its band.", "With so narrow a calculated gap, ε∞ and a light band's mass can be far off, and the polarons' values with them."]}, "run_times": {"this_property": ["r²SCAN+rVV10 finite-difference Γ-point phonons with their ground state (8 atoms, 120 k-points): 68 s on 16 vCPUs (AMD EPYC).", "r²SCAN DFPT permittivity and Born charges with their ground state (8 atoms, 120 k-points, further k-points of its own for the field's response): 36 s on 16 vCPUs (AMD EPYC).", "r²SCAN+rVV10 single point with band energies, 2 runs (8 atoms, 48 k-points): 7 s (bands at 105 k-points) and 8 s (bands at 197 k-points) on 16 vCPUs (AMD EPYC).", "r²SCAN+rVV10 single point with band energies, 4 runs (8 atoms, 48 k-points): from 6 s (bands at 1 k-point) to 8 s (bands at 20 k-points) on 4 vCPUs (AMD EPYC), summing to 29 s.", "r²SCAN+rVV10 single point with band energies (8 atoms, 48 k-points, bands at 197 k-points): 41 s on 4 vCPUs (Intel Xeon).", "Together these used 36 vCPU-minutes."]}}